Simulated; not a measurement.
{"material": "Al₀.₆₈₇₅Ga₀.₃₁₂₅N/Al₀.₉₃₇₅Ga₀.₀₆₂₅N on AlN(0001)", "family": "junctions of wurtzite nitrides and oxides", "design": {"substrate": "AlN", "face": "0001", "first": "Al0.6875Ga0.3125N", "second": "Al0.9375Ga0.0625N"}, "junction": "Al₀.₆₈₇₅Ga₀.₃₁₂₅N/Al₀.₉₃₇₅Ga₀.₀₆₂₅N on AlN(0001)", "substrate": "AlN", "face": "0001", "method": "VASP. Each layer is strained to the substrate's lattice and relaxed in r²SCAN+rVV10. Its band edges are HSE06's, plus the shift that spin–orbit coupling gives the valence edge in r²SCAN. A superlattice of the two, relaxed in r²SCAN, lines them up. An alloy's conduction edge is the centre of its lowest unfolded valley.", "check_against_measurements": {"summary": "Against ten measured wurtzite junctions, all with GaN or ZnO as one side, changes in the barrier for holes were worse than predicting none. That comes from ScAlN on GaN, which missed a second-hand value (Jin et al., 2020, as quoted by Lonergan et al., 2026) by 0.79 eV. Our DFT code gives the same barrier within 0.01, and the cause is unchecked. Scandium was left out of these rules after that was seen. The other nine missed by 0.07 on average, where their measured barriers average only 0.11 and none is over 0.25, so they miss the bar too. Of four barriers for electrons, two came out at about half the measured value, and one at over twice it. Larger barriers are unchecked, and the gaps weren't scored.", "properties": {"barrier for electrons": {"bar": "missed, with only four measured junctions against the six needed, which were 0.18 eV off on barriers that average 0.33", "least_change_taken_as_resolved": "0.35 eV"}, "barrier for holes": {"bar": "missed, with an error in a change of 0.25 eV, or 0.09 without one junction with scandium, where predicting no change has 0.17 and the bar is half of that", "least_change_taken_as_resolved": "0.35 eV"}}, "failed": {"barrier for holes, counting one junction with scandium, which was then left out of the family": "an error in a change of 0.25 eV, against a bar of 0.09 and 0.17 for predicting no change"}}, "limits": "The atoms are at rest and the interfaces abrupt. Each layer is taken as coherent and uniform, whether or not it could be grown so. This method's gaps are mostly too small, by up to about 0.3 eV in cubic III–V compounds, 0.5 in cubic II–VI ones and 0.9 in ZnO, so it can close a narrow gap that is really open. On this polar face the layers' polarisation gives them fields. The barriers are the steps at the interfaces, without those. An alloy's small cell can split its top valence bands without any strain, which lifts its valence edge. The small cell also mixes the valleys, so the conduction edge can lie 0.3 eV above the cell's lowest level, and is then uncertain by about 0.1. The line-up is the mean over two cuts of the alloy's cell, of which the first is shown.", "definition": "A barrier is the step in energy that a carrier meets in passing from the first layer into the second, as the mean of the superlattice's two interfaces. For electrons it is the second layer's conduction edge less the first's, and for holes the first layer's valence edge less the second's.", "barriers_eV": {"HSE06": {"electrons": 0.425, "holes": 0.251}, "HSE06 with spin–orbit coupling": {"electrons": 0.425, "holes": 0.252}}, "alignment_as_calculated": "of type I, with both carriers in the first layer, though its smaller barrier is near enough to zero for the method's error to change the type", "fields_along_0001_in_the_superlattices_layers_MV_per_cm": [-2.1, 1.5], "first_layer": {"material": "Al0.6875Ga0.3125N", "cell": "one special quasirandom structure of 32 atoms", "unstrained_a_by_Vegards_law_A": 3.127, "mean_strain_in_plane_percent": -0.8, "strain_along_growth_axis_percent": 0.57, "mean_tensile_stress_in_plane_GPa": -3.7, "mean_bond_lengths_A": {"Al–N": 1.884, "Ga–N": 1.934}, "band_gap_eV": {"HSE06": 4.799, "HSE06 with spin–orbit coupling": 4.797}, "HSE06_valleys_above_conduction_edge_eV": {"Γ": [0.0], "U": [1.1, 1.11, 1.1], "K": [1.39], "M": [1.96, 2.02, 1.96]}, "r2SCAN_splitting_of_top_two_valence_bands_by_strain_and_the_cells_low_symmetry_eV": 0.019, "structure_before_relaxing": {"cell_A": [[6.204, 0.0, 0.0], [-3.102, 5.373, 0.0], [0.0, 0.0, 10.121]], "symbols": ["Al", "N", "Al", "N", "Al", "N", "Ga", "N", "Al", "N", "Al", "N", "Al", "N", "Ga", "N", "Al", "N", "Ga", "N", "Al", "N", "Ga", "N", "Ga", "N", "Al", "N", "Al", "N", "Al", "N"], "positions_A": [[-0.0, 1.791, 1.265], [-0.0, 1.791, 3.163], [1.551, 0.895, 3.795], [1.551, 0.895, 0.633], [-0.0, 1.791, 6.325], [-0.0, 1.791, 8.223], [1.551, 0.895, 8.856], [1.551, 0.895, 5.693], [-1.551, 4.477, 1.265], [-1.551, 4.477, 3.163], [-0.0, 3.582, 3.795], [-0.0, 3.582, 0.633], [-1.551, 4.477, 6.325], [-1.551, 4.477, 8.223], [-0.0, 3.582, 8.856], [-0.0, 3.582, 5.693], [3.102, 1.791, 1.265], [3.102, 1.791, 3.163], [4.653, 0.895, 3.795], [4.653, 0.895, 0.633], [3.102, 1.791, 6.325], [3.102, 1.791, 8.223], [4.653, 0.895, 8.856], [4.653, 0.895, 5.693], [1.551, 4.477, 1.265], [1.551, 4.477, 3.163], [3.102, 3.582, 3.795], [3.102, 3.582, 0.633], [1.551, 4.477, 6.325], [1.551, 4.477, 8.223], [3.102, 3.582, 8.856], [3.102, 3.582, 5.693]]}, "structure_after_relaxing": {"cell_A": [[6.204, 0.0, 0.0], [-3.102, 5.373, 0.0], [0.0, 0.0, 10.129]], "symbols": ["Al", "N", "Al", "N", "Al", "N", "Ga", "N", "Al", "N", "Al", "N", "Al", "N", "Ga", "N", "Al", "N", "Ga", "N", "Al", "N", "Ga", "N", "Ga", "N", "Al", "N", "Al", "N", "Al", "N"], "positions_A": [[0.004, 1.792, 1.281], [0.033, 1.812, 3.172], [1.553, 0.895, 3.788], [1.551, 0.893, 0.696], [0.008, 1.793, 6.298], [0.006, 1.79, 8.177], [1.551, 0.892, 8.864], [1.554, 0.895, 5.687], [-1.556, 4.474, 1.279], [-1.554, 4.476, 3.183], [-0.007, 3.581, 3.801], [-0.036, 3.563, 0.673], [-1.554, 4.478, 6.296], [-1.586, 4.461, 8.188], [-0.005, 3.582, 8.852], [-0.002, 3.583, 5.697], [3.099, 1.799, 1.268], [3.068, 1.815, 3.16], [4.65, 0.903, 3.81], [4.655, 0.934, 0.679], [3.094, 1.796, 6.312], [3.096, 1.83, 8.2], [4.653, 0.898, 8.85], [4.65, 0.896, 5.758], [1.558, 4.471, 1.275], [1.553, 4.438, 3.221], [3.108, 3.579, 3.804], [3.141, 3.563, 0.614], [1.553, 4.468, 6.309], [1.584, 4.455, 8.205], [3.106, 3.581, 8.846], [3.104, 3.58, 5.693]]}}, "second_layer": {"material": "Al0.9375Ga0.0625N", "cell": "one special quasirandom structure of 32 atoms", "unstrained_a_by_Vegards_law_A": 3.107, "mean_strain_in_plane_percent": -0.16, "strain_along_growth_axis_percent": 0.13, "mean_tensile_stress_in_plane_GPa": -0.7, "mean_bond_lengths_A": {"Al–N": 1.887, "Ga–N": 1.938}, "band_gap_eV": {"HSE06": 5.474, "HSE06 with spin–orbit coupling": 5.474}, "HSE06_valleys_above_conduction_edge_eV": {"Γ": [0.0], "U": [0.77, 0.77, 0.77], "K": [0.87], "M": [1.62, 1.62, 1.62]}, "r2SCAN_splitting_of_top_two_valence_bands_by_strain_and_the_cells_low_symmetry_eV": 0.139, "structure_before_relaxing": {"cell_A": [[6.204, 0.0, 0.0], [-3.102, 5.373, 0.0], [0.0, 0.0, 9.976]], "symbols": ["Al", "N", "Al", "N", "Al", "N", "Al", "N", "Al", "N", "Al", "N", "Al", "N", "Al", "N", "Al", "N", "Al", "N", "Al", "N", "Al", "N", "Al", "N", "Al", "N", "Al", "N", "Ga", "N"], "positions_A": [[-0.0, 1.791, 1.247], [-0.0, 1.791, 3.117], [1.551, 0.895, 3.741], [1.551, 0.895, 0.623], [-0.0, 1.791, 6.235], [-0.0, 1.791, 8.105], [1.551, 0.895, 8.729], [1.551, 0.895, 5.611], [-1.551, 4.477, 1.247], [-1.551, 4.477, 3.117], [-0.0, 3.582, 3.741], [-0.0, 3.582, 0.623], [-1.551, 4.477, 6.235], [-1.551, 4.477, 8.105], [-0.0, 3.582, 8.729], [-0.0, 3.582, 5.611], [3.102, 1.791, 1.247], [3.102, 1.791, 3.117], [4.653, 0.895, 3.741], [4.653, 0.895, 0.623], [3.102, 1.791, 6.235], [3.102, 1.791, 8.105], [4.653, 0.895, 8.729], [4.653, 0.895, 5.611], [1.551, 4.477, 1.247], [1.551, 4.477, 3.117], [3.102, 3.582, 3.741], [3.102, 3.582, 0.623], [1.551, 4.477, 6.235], [1.551, 4.477, 8.105], [3.102, 3.582, 8.729], [3.102, 3.582, 5.611]]}, "structure_after_relaxing": {"cell_A": [[6.204, 0.0, 0.0], [-3.102, 5.373, 0.0], [0.0, 0.0, 9.979]], "symbols": ["Al", "N", "Al", "N", "Al", "N", "Al", "N", "Al", "N", "Al", "N", "Al", "N", "Al", "N", "Al", "N", "Al", "N", "Al", "N", "Al", "N", "Al", "N", "Al", "N", "Al", "N", "Ga", "N"], "positions_A": [[0.0, 1.791, 1.232], [0.0, 1.791, 3.129], [1.549, 0.896, 3.728], [1.552, 0.895, 0.638], [0.0, 1.791, 6.221], [0.0, 1.791, 8.125], [1.551, 0.896, 8.717], [1.548, 0.897, 5.622], [-1.545, 4.481, 1.244], [-1.548, 4.479, 3.139], [0.0, 3.58, 3.728], [-0.0, 3.583, 0.638], [-1.549, 4.479, 6.21], [-1.517, 4.497, 8.103], [-0.0, 3.581, 8.717], [0.0, 3.578, 5.622], [3.102, 1.784, 1.244], [3.102, 1.788, 3.139], [4.655, 0.896, 3.728], [4.652, 0.895, 0.638], [3.102, 1.788, 6.21], [3.102, 1.751, 8.103], [4.653, 0.896, 8.717], [4.656, 0.897, 5.622], [1.545, 4.481, 1.244], [1.548, 4.479, 3.139], [3.102, 3.582, 3.724], [3.102, 3.582, 0.699], [1.549, 4.479, 6.21], [1.517, 4.497, 8.103], [3.102, 3.582, 8.725], [3.102, 3.582, 5.625]]}}, "superlattice_before_relaxing": {"cell_A": [[6.204, 0.0, 0.0], [-3.102, 5.373, 0.0], [0.0, 0.0, 30.162]], "symbols": ["Al", "N", "Al", "N", "Al", "N", "Ga", "N", "Al", "N", "Al", "N", "Al", "N", "Ga", "N", "Al", "N", "Ga", "N", "Al", "N", "Ga", "N", "Ga", "N", "Al", "N", "Al", "N", "Al", "N", "Al", "N", "Al", "N", "Al", "N", "Al", "N", "Al", "N", "Ga", "N", "Ga", "N", "Al", "N", "Al", "N", "Al", "N", "Al", "N", "Al", "N", "Al", "N", "Al", "N", "Al", "N", "Al", "N", "Al", "N", "Al", "N", "Al", "N", "Al", "N", "Al", "N", "Al", "N", "Al", "N", "Ga", "N", "Al", "N", "Al", "N", "Al", "N", "Al", "N", "Al", "N", "Al", "N", "Al", "N", "Al", "N"], "positions_A": [[0.004, 1.792, 1.281], [0.033, 1.812, 3.172], [1.553, 0.895, 3.788], [1.551, 0.893, 0.696], [0.008, 1.793, 6.298], [0.006, 1.79, 8.177], [1.551, 0.892, 8.864], [1.554, 0.895, 5.687], [-1.556, 4.474, 1.279], [-1.554, 4.476, 3.183], [-0.007, 3.581, 3.801], [-0.036, 3.563, 0.673], [-1.554, 4.478, 6.296], [-1.586, 4.461, 8.188], [-0.005, 3.582, 8.852], [-0.002, 3.583, 5.697], [3.099, 1.799, 1.268], [3.068, 1.815, 3.16], [4.65, 0.903, 3.81], [4.655, 0.934, 0.679], [3.094, 1.796, 6.312], [3.096, 1.83, 8.2], [4.653, 0.898, 8.85], [4.65, 0.896, 5.758], [1.558, 4.471, 1.275], [1.553, 4.438, 3.221], [3.108, 3.579, 3.804], [3.141, 3.563, 0.614], [1.553, 4.468, 6.309], [1.584, 4.455, 8.205], [3.106, 3.581, 8.846], [3.104, 3.58, 5.693], [0.004, 1.792, 11.411], [0.033, 1.812, 13.301], [1.553, 0.895, 13.918], [1.551, 0.893, 10.826], [-1.556, 4.474, 11.408], [-1.554, 4.476, 13.312], [-0.007, 3.581, 13.93], [-0.036, 3.563, 10.803], [3.099, 1.799, 11.397], [3.068, 1.815, 13.289], [4.65, 0.903, 13.939], [4.655, 0.934, 10.808], [1.558, 4.471, 11.405], [1.553, 4.438, 13.35], [3.108, 3.579, 13.933], [3.141, 3.563, 10.744], [0.0, 1.791, 16.425], [0.0, 1.791, 18.323], [1.549, 0.896, 18.922], [1.552, 0.895, 15.832], [0.0, 1.791, 21.415], [0.0, 1.791, 23.319], [1.551, 0.896, 23.911], [1.548, 0.897, 20.816], [-1.545, 4.481, 16.438], [-1.548, 4.479, 18.333], [0.0, 3.58, 18.922], [0.0, 3.583, 15.832], [-1.549, 4.479, 21.404], [-1.517, 4.497, 23.296], [0.0, 3.581, 23.911], [0.0, 3.578, 20.816], [3.102, 1.784, 16.438], [3.102, 1.788, 18.333], [4.655, 0.896, 18.922], [4.652, 0.895, 15.832], [3.102, 1.788, 21.404], [3.102, 1.751, 23.296], [4.653, 0.896, 23.911], [4.656, 0.897, 20.816], [1.545, 4.481, 16.438], [1.548, 4.479, 18.333], [3.102, 3.582, 18.918], [3.102, 3.582, 15.893], [1.549, 4.479, 21.404], [1.517, 4.497, 23.296], [3.102, 3.582, 23.918], [3.102, 3.582, 20.819], [0.0, 1.791, 26.404], [0.0, 1.791, 28.302], [1.549, 0.896, 28.901], [1.552, 0.895, 25.811], [-1.545, 4.481, 26.417], [-1.548, 4.479, 28.312], [0.0, 3.58, 28.901], [0.0, 3.583, 25.811], [3.102, 1.784, 26.417], [3.102, 1.788, 28.312], [4.655, 0.896, 28.901], [4.652, 0.895, 25.811], [1.545, 4.481, 26.417], [1.548, 4.479, 28.312], [3.102, 3.582, 28.897], [3.102, 3.582, 25.872]]}, "superlattice_after_relaxing": {"cell_A": [[6.204, 0.0, 0.0], [-3.102, 5.373, 0.0], [0.0, 0.0, 30.162]], "symbols": ["Al", "N", "Al", "N", "Al", "N", "Ga", "N", "Al", "N", "Al", "N", "Al", "N", "Ga", "N", "Al", "N", "Ga", "N", "Al", "N", "Ga", "N", "Ga", "N", "Al", "N", "Al", "N", "Al", "N", "Al", "N", "Al", "N", "Al", "N", "Al", "N", "Al", "N", "Ga", "N", "Ga", "N", "Al", "N", "Al", "N", "Al", "N", "Al", "N", "Al", "N", "Al", "N", "Al", "N", "Al", "N", "Al", "N", "Al", "N", "Al", "N", "Al", "N", "Al", "N", "Al", "N", "Al", "N", "Al", "N", "Ga", "N", "Al", "N", "Al", "N", "Al", "N", "Al", "N", "Al", "N", "Al", "N", "Al", "N", "Al", "N"], "positions_A": [[0.003, 1.792, 1.261], [0.034, 1.812, 3.158], [1.552, 0.894, 3.776], [1.55, 0.893, 0.662], [0.008, 1.792, 6.289], [0.007, 1.79, 8.173], [1.552, 0.891, 8.859], [1.553, 0.895, 5.679], [-1.552, 4.477, 1.265], [-1.551, 4.477, 3.173], [-0.008, 3.58, 3.791], [-0.037, 3.562, 0.641], [-1.554, 4.477, 6.285], [-1.586, 4.461, 8.182], [-0.005, 3.583, 8.844], [-0.002, 3.582, 5.691], [3.098, 1.793, 1.256], [3.067, 1.812, 3.152], [4.651, 0.903, 3.798], [4.654, 0.935, 0.65], [3.094, 1.796, 6.299], [3.096, 1.83, 8.194], [4.652, 0.898, 8.841], [4.65, 0.896, 5.752], [1.551, 4.473, 1.267], [1.55, 4.438, 3.215], [3.109, 3.578, 3.787], [3.138, 3.563, 0.637], [1.554, 4.468, 6.297], [1.585, 4.454, 8.199], [3.107, 3.581, 8.838], [3.104, 3.579, 5.683], [0.004, 1.792, 11.407], [0.034, 1.813, 13.301], [1.552, 0.896, 13.918], [1.551, 0.893, 10.827], [-1.557, 4.474, 11.406], [-1.554, 4.476, 13.316], [-0.007, 3.581, 13.929], [-0.037, 3.563, 10.802], [3.099, 1.8, 11.396], [3.067, 1.817, 13.294], [4.652, 0.904, 13.938], [4.654, 0.935, 10.807], [1.558, 4.471, 11.4], [1.554, 4.438, 13.354], [3.109, 3.58, 13.934], [3.141, 3.563, 10.742], [0.007, 1.795, 16.438], [0.004, 1.793, 18.329], [1.55, 0.896, 18.929], [1.552, 0.896, 15.822], [-0.001, 1.791, 21.42], [-0.001, 1.791, 23.323], [1.55, 0.896, 23.92], [1.549, 0.896, 20.82], [-1.551, 4.479, 16.43], [-1.551, 4.478, 18.328], [0.0, 3.581, 18.926], [-0.002, 3.581, 15.828], [-1.548, 4.479, 21.415], [-1.517, 4.497, 23.305], [0.0, 3.581, 23.922], [-0.0, 3.58, 20.819], [3.096, 1.795, 16.442], [3.098, 1.793, 18.335], [4.655, 0.896, 18.919], [4.653, 0.898, 15.89], [3.103, 1.788, 21.412], [3.103, 1.751, 23.303], [4.654, 0.896, 23.923], [4.655, 0.897, 20.814], [1.551, 4.47, 16.436], [1.552, 4.474, 18.331], [3.103, 3.583, 18.931], [3.105, 3.58, 15.832], [1.548, 4.48, 21.412], [1.516, 4.498, 23.303], [3.101, 3.582, 23.93], [3.103, 3.583, 20.827], [0.001, 1.79, 26.42], [0.002, 1.789, 28.317], [1.55, 0.894, 28.924], [1.551, 0.896, 25.818], [-1.545, 4.482, 26.429], [-1.548, 4.482, 28.319], [-0.004, 3.58, 28.915], [0.001, 3.582, 25.822], [3.101, 1.783, 26.432], [3.1, 1.785, 28.324], [4.654, 0.899, 28.92], [4.653, 0.895, 25.822], [1.545, 4.481, 26.435], [1.548, 4.479, 28.331], [3.106, 3.581, 28.909], [3.101, 3.582, 25.883]]}, "run_times": ["r²SCAN+rVV10 relaxation of a strained layer in VASP, 2 runs (32 atoms): 509 to 1,155 s each on 16 vCPUs (AMD EPYC).", "r²SCAN and HSE06 levels of a strained layer in VASP, 2 runs (32 atoms): 854 to 995 s each on 16 vCPUs (AMD EPYC).", "r²SCAN levels of a strained layer, without and with spin–orbit coupling, in VASP, 2 runs (32 atoms): 320 to 772 s each on 16 vCPUs (AMD EPYC).", "r²SCAN relaxation of the superlattice in VASP, 2 runs (96 atoms): 672 to 966 s each on 60 vCPUs (Intel Xeon)."]}